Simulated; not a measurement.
{"what": "The passage of one Ag atom through monolayer 1H-MoS₂ with a 21.8° tilt boundary of pentagons and heptagons, with S–S bonds.", "series": ["Metals through monolayer 1H-MoS₂ with a 21.8° tilt boundary of pentagons and heptagons, with S–S bonds (the metal changes)", "Ag through openings in monolayer 1H-MoS₂ (the opening changes)"], "method": "Plane-wave PAW DFT in our DFT code, with a smooth cutoff about 450 eV, Gaussian smearing of 0.01 eV, a dipole correction and a search for lower electronic states at each minimum and top. Structures, and every value that names no other method, are from r²SCAN+rVV10 on Γ alone, at its own lattice constant. The values of HSE06+rVV10, rev-vdW-DF2, RPBE are single points at those structures, and not their own minima or saddles. HSE06's rVV10 has our DFT code's own fitted damping. RPBE has no dispersion. Each value under energies includes the change that r²SCAN+rVV10 gave on a Γ-centred 3×3 k-mesh. The periodic cell is neutral, with one guest, and the sheet free-standing, with no substrate, metal film or field. Energies are static, with no zero-point or thermal terms, and with collinear spin and no spin–orbit coupling.", "search": "The learned potential PET-MAD-S 1.6 proposed the structures: it dropped the atom on up to ten spots of each face (or of one, where they're alike) and put it at 16 random places in the sheet, all within 2.6 Å of the defect's middle, and relaxed 4 ways through, of which 1 had its minima relaxed in DFT. The minima and tops given here were then relaxed in r²SCAN+rVV10, with every atom free and the cell fixed, the tops by a climbing elastic band. The atom was also dropped into the widest channel in r²SCAN+rVV10 itself. The path is the lowest over all those hops, which may be joined through copies by symmetry. Hops that looked far lower than the highest weren't climbed. No path was tried on which the atom stays behind in place of one of the sheet's, so a lower route may exist. The landings and the path were chosen on the coarser k-mesh. In choosing the deepest minimum, two more within 0.15 eV of the lowest were also compared on the finer one.", "lab_check": "The barriers are unchecked, as we found no measured one for a metal's passage through a known opening. Against related measurements, mostly on supported sheets or bulk crystals, r²SCAN+rVV10 missed two of our marks. Taking a top under the free atom's energy plus 0.3 eV as passable, it gave 4 of 5 reported outcomes (3 of them inferred with DFT's help), but not the only one that was blocked, Au at bilayer silica. For K on graphene it gave a binding 46% (0.46 eV) stronger, and a height just over 7% lower, than those on graphite, against marks of 25% and 7%. It met our marks on 6 bond lengths in graphene's holes (1.2% off on average; 4 are EXAFS fits of N-doped carbon powders) and on adatoms' sites and magnetism (5 of 6 right, but not Co's site).", "known_errors": "The search can miss a lower path or minimum. A second one, with other random starts and twice the effort, moved 5 of 58 random cases' barriers by over 0.1 eV: one down by 0.4 eV (53%), and four up by 8 to 14%. Another learned potential led DFT to a barrier over 0.1 eV lower in 2 of 27 (by 4 to 5%), and to such a deeper minimum in 1 of 28 (by 7% of its binding). Cells about twice as large moved 10 barriers by 0.05 eV on average (1.5% of their mean, but 45% of the smallest), and their binding energies by up to 7%, though the cases that depend most on the k-mesh weren't among them. In 4 cases VASP, on the same structures, differed by up to 0.02 eV in the barrier (at most 8%) and up to 0.13 eV in the binding energy (29% of that one).", "definitions": "A minimum counts if the guest has pulled none of the sheet's atoms from its place and lies within 3.4 Å of the defect's axis, or else only where no other was found. A landing is the lowest such one that an atom dropped from that side relaxed into, which can lie within the sheet, or at which the proposed paths stopped at over 2.1 Å from the middle on that side, if the way from there has the same top. A barrier is the path's top over that landing, so it leaves out the energy to get away again afterwards. The binding energy is the free atom's and the empty sheet's, less that of the deepest minimum that counts, which needn't lie on the path. A height is over the sheet's middle plane, as that lies about the atom. The solid metal is fcc Ag.", "doubts": ["Some of these results are doubtful; see the notes after them."], "empty_sheet": {"cell": "Mo40S80", "unstrained_lattice_constant_A": 3.172, "faces_are_alike": true, "widest_straight_channel_radius_to_the_nuclei_A": 2.02, "cell_moment_muB": {"r²SCAN+rVV10": 0.0, "HSE06+rVV10": 0.0, "rev-vdW-DF2": 0.0, "RPBE": 0.0}, "highest_filled_and_lowest_empty_level_from_the_upper_vacuum_eV": {"r²SCAN+rVV10": [-5.43, -5.31], "HSE06+rVV10": [-5.77, -5.17]}, "about": "The cell holds two opposed boundaries, 10.5 Å apart, and its sides were relaxed before the guest came. The second has the other element's like bonds, and the levels can be its."}, "free_atom_moment_muB": {"r²SCAN+rVV10": 1.0, "HSE06+rVV10": 1.0, "rev-vdW-DF2": 1.0, "RPBE": 1.0}, "outcome": "In r²SCAN+rVV10 the cell's moment is 3 μB at the upper landing and 1 at the top, so the barrier assumes that the spin changes freely on the way.", "energies": {"barrier_from_above_eV": {"r²SCAN+rVV10": 1.09, "HSE06+rVV10": 1.24, "rev-vdW-DF2": 0.86, "RPBE": 1.44}, "binding_energy_eV": {"r²SCAN+rVV10": 1.63, "HSE06+rVV10": 1.7, "rev-vdW-DF2": 1.14, "RPBE": 0.49}, "top_over_the_free_atom_eV": {"r²SCAN+rVV10": -0.54, "HSE06+rVV10": -0.46, "rev-vdW-DF2": -0.28, "RPBE": 0.96}, "deepest_minimum_over_the_solid_metal_eV": {"r²SCAN+rVV10": 1.54}, "top_over_the_solid_metal_eV": {"r²SCAN+rVV10": 2.63}, "deepest_minimum_over_an_adatom_on_the_perfect_sheet_eV": {"r²SCAN+rVV10": -0.76, "HSE06+rVV10": -0.98, "rev-vdW-DF2": -0.43, "RPBE": -0.33}, "top_over_an_adatom_on_the_perfect_sheet_eV": {"r²SCAN+rVV10": 0.33, "HSE06+rVV10": 0.27, "rev-vdW-DF2": 0.43, "RPBE": 1.11}}, "agreement": {"barrier_from_above": "The 4 functionals span 0.58 eV (53% of r²SCAN+rVV10's value), and agree on the sign.", "binding_energy": "The 4 functionals span 1.21 eV (74% of r²SCAN+rVV10's value), and agree on the sign.", "top_over_the_free_atom": "The 4 functionals span 1.50 eV (278% of r²SCAN+rVV10's value), and differ in sign."}, "rates": {"about": "log₁₀ of the passages a second of an atom at the upper landing, by Arrhenius's law with an assumed, and not calculated, attempt frequency of 10¹³ per second. It leaves out getting away on the far side, and the atom's leaving by easier ways.", "at_100_C": {"r²SCAN+rVV10": -1.7, "HSE06+rVV10": -3.7, "rev-vdW-DF2": 1.4, "RPBE": -6.4, "spread_in_decades": 7.8}, "at_400_C": {"r²SCAN+rVV10": 4.8, "HSE06+rVV10": 3.7, "rev-vdW-DF2": 6.6, "RPBE": 2.2, "spread_in_decades": 4.3}}, "landing_from_above": {"height_A": 3.12, "nearest_neighbours_A": {"S": [2.53, 2.53]}, "guest_hirshfeld_moment_muB": 0.0, "guest_bader_charge_e": 0.59, "largest_move_of_a_sheet_atom_A": 0.1, "cell_moment_muB": {"r²SCAN+rVV10": 3.0, "HSE06+rVV10": 3.0, "rev-vdW-DF2": 2.84, "RPBE": 2.98}, "about_the_moments": "On the finer k-mesh r²SCAN+rVV10 gives the cell 1.0 μB, so these moments, and the splitting of any levels, come partly from the coarser one.", "highest_filled_and_lowest_empty_level_from_the_upper_vacuum_eV": {"r²SCAN+rVV10": [-5.25, -5.19], "HSE06+rVV10": [-5.54, -5.16]}}, "top_of_the_path": {"height_A": -0.38, "nearest_neighbours_A": {"S": [2.35, 2.38, 2.59, 2.69], "Mo": [2.63, 2.64, 2.76]}, "guest_hirshfeld_moment_muB": 0.13, "guest_bader_charge_e": 0.25, "sheet_bonds_opened": ["S–S from 2.07 to 2.70 Å", "S–S from 2.07 to 3.12 Å"], "largest_move_of_a_sheet_atom_A": 0.56, "cell_moment_muB": {"r²SCAN+rVV10": 1.0, "HSE06+rVV10": 1.0, "rev-vdW-DF2": 1.0, "RPBE": 1.0}, "highest_filled_and_lowest_empty_level_from_the_upper_vacuum_eV": {"r²SCAN+rVV10": [-5.57, -5.51], "HSE06+rVV10": [-5.85, -5.5]}, "energy_of_bending_the_sheet_alone_eV": 2.33}, "path": {"about": "From above to below, in r²SCAN+rVV10, without the finer mesh. Energies count from the landing from above, and the images' include the smearing's entropy.", "steps": [{"minimum_eV": 0.0, "height_A": 3.12, "nearest_neighbours_A": {"S": [2.53, 2.53]}}, {"hop": "climbed", "top_eV": 0.63, "images_height_A": [3.12, 3.04, 2.64, 2.0, 1.14], "images_eV": [0.0, 0.05, 0.4, 0.63, 0.45], "images_cell_moment_muB": [3.0, 3.0, 3.0, 3.0, 3.0]}, {"minimum_eV": 0.45, "height_A": 1.14, "nearest_neighbours_A": {"S": [2.31, 2.31, 2.59, 2.59], "Mo": [2.72, 2.73, 2.73]}}, {"hop": "climbed", "top_eV": 1.1, "images_height_A": [1.14, 0.54, 0.02, -0.38, -1.14], "images_eV": [0.45, 1.01, 1.02, 1.1, 0.45], "images_cell_moment_muB": [1.0, 3.0, 3.0, 1.0, 1.0]}, {"minimum_eV": 0.45, "height_A": -1.14, "nearest_neighbours_A": {"S": [2.31, 2.31, 2.59, 2.59], "Mo": [2.72, 2.73, 2.73]}}, {"hop": "climbed", "top_eV": 0.63, "images_height_A": [-1.14, -2.0, -2.64, -3.06, -3.12], "images_eV": [0.45, 0.63, 0.39, 0.04, 0.0], "images_cell_moment_muB": [3.0, 3.0, 3.0, 3.0, 3.0]}, {"minimum_eV": 0.0, "height_A": -3.12, "nearest_neighbours_A": {"S": [2.53, 2.53]}}], "crosses_this_far_from_the_axis_A": 0.9}, "structures": {"about": "Cartesian positions in Å, from r²SCAN+rVV10, of the guest and of 24 of the sheet's atoms about its way.", "cell": [[16.932, 0.0, 0.0], [0.0, 20.971, 0.0], [0.0, 0.0, 17.0]], "empty": ["Mo -0.55 2.23 0.00", "S -1.19 3.98 1.54", "S -1.19 3.98 -1.54", "S -1.87 1.04 1.67", "S -1.87 1.04 -1.67", "S 1.22 1.80 1.53", "S 1.22 1.80 -1.53", "Mo 2.41 3.28 0.00", "Mo -0.55 -2.23 0.00", "S 1.22 -1.80 1.53", "S 1.22 -1.80 -1.53", "S -1.87 -1.04 1.67", "S -1.87 -1.04 -1.67", "S -1.19 -3.98 1.54", "S -1.19 -3.98 -1.54", "S -4.79 0.00 1.56", "S -4.79 0.00 -1.56", "Mo 2.41 -3.28 0.00", "Mo -3.67 1.41 0.00", "Mo 1.90 0.00 0.00", "S 3.68 0.00 1.56", "S 3.68 0.00 -1.56", "Mo -3.67 -1.41 0.00", "S -4.27 -3.06 -1.59"], "landing_from_above": ["Ag 0.46 0.00 3.13", "Mo -0.58 2.31 0.01", "S -1.21 4.04 1.56", "S -1.20 4.03 -1.55", "S -1.83 1.06 1.65", "S -1.83 1.05 -1.63", "S 1.22 1.80 1.52", "S 1.23 1.79 -1.49", "Mo 2.43 3.31 0.02", "Mo -0.58 -2.31 0.00", "S 1.22 -1.80 1.52", "S 1.23 -1.79 -1.49", "S -1.83 -1.06 1.65", "S -1.83 -1.05 -1.63", "S -1.21 -4.04 1.56", "S -1.20 -4.03 -1.56", "S -4.75 0.00 1.58", "S -4.74 0.00 -1.57", "Mo 2.43 -3.31 0.01", "Mo -3.66 1.42 0.00", "Mo 1.99 0.00 0.00", "S 3.73 0.00 1.59", "S 3.73 0.00 -1.58", "Mo -3.66 -1.42 0.00", "S -4.27 -3.06 -1.59"], "top_of_the_path": ["Ag -0.71 -0.01 -0.50", "Mo -0.59 2.60 -0.09", "S -1.20 4.22 1.54", "S -1.20 4.35 -1.59", "S -1.83 1.38 1.52", "S -1.89 1.55 -1.80", "S 1.21 1.84 1.40", "S 1.27 1.90 -1.57", "Mo 2.44 3.36 -0.03", "Mo -0.59 -2.61 -0.12", "S 1.21 -1.85 1.39", "S 1.28 -1.90 -1.58", "S -1.81 -1.32 1.44", "S -1.89 -1.57 -1.84", "S -1.20 -4.22 1.53", "S -1.20 -4.36 -1.60", "S -4.62 0.00 1.47", "S -4.66 0.00 -1.66", "Mo 2.44 -3.36 -0.04", "Mo -3.62 1.51 -0.10", "Mo 2.02 0.00 -0.09", "S 3.70 0.00 1.53", "S 3.74 0.00 -1.66", "Mo -3.62 -1.52 -0.11", "S -4.31 -3.19 -1.63"]}, "notes_on_the_results": {"doubts": ["The highest band stopped early, with forces of up to 0.01 eV/Å, though its top had settled."]}, "run_times": ["relaxation with r²SCAN+rVV10 in our DFT code (3 atoms): 6 s on 8 vCPUs (AMD EPYC).", "starting structures, relaxed by the learned potential PET-MAD-S 1.6 (120 atoms): 83 s on 4 vCPUs (AMD EPYC).", "relaxation with r²SCAN+rVV10 in our DFT code (120 atoms): 51 s on 16 vCPUs (AMD EPYC).", "r²SCAN+rVV10 relaxations in our DFT code, with searches for lower electronic states, 8 runs (120 to 121 atoms): 254 to 721 s each on 16 vCPUs (AMD EPYC).", "a search for resting places and paths, by the learned potential PET-MAD-S 1.6 (121 atoms): 809 s on 8 vCPUs (Intel Xeon).", "r²SCAN+rVV10 climbing elastic band in our DFT code, with a search for lower electronic states at its top, 3 runs (121 atoms): 2,072 to 9,648 s each on 16 vCPUs (AMD EPYC).", "single points in our DFT code, with searches for lower electronic states, by r²SCAN+rVV10, rev-vdW-DF2, RPBE, 6 runs (1 to 121 atoms): 30 to 3,845 s each on 16 vCPUs (AMD EPYC, Intel Xeon 6975P-C).", "HSE06+rVV10 single point in our DFT code, started from r²SCAN+rVV10's, with searches for lower electronic states, 3 runs (120 to 121 atoms): 95 to 134 s each on one H200.", "single points in our DFT code, with searches for lower electronic states, by r²SCAN+rVV10 (120 atoms): 1,076 s on 16 vCPUs (AMD EPYC).", "HSE06+rVV10 single point in our DFT code, started from r²SCAN+rVV10's, with searches for lower electronic states (1 atoms): 14 s on one H100.", "r²SCAN+rVV10 relaxation of the solid metal in our DFT code (1 atoms): 7 s on 8 vCPUs (AMD EPYC)."]}